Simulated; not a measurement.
{"formula": "Ni5CuAl4", "space_group": "P4/mmm", "property": "relaxed structure and formation energy", "method": {"name": "r²SCAN", "program": "dft", "known_error": "On alloys and other crystals with few anions or none in our tests, it missed measured formation enthalpies by 0.05 eV per atom and volumes by 1.5% on average. Its competing phases and elements may have used any of our builds. Put on one zero, their energies agreed within 0.13 meV per atom in nine of ten, but about one magnetic run in fifty ended in another state."}, "notes": ["A learned potential took the relaxation's first steps, and DFT finished it. No distortion of lower symmetry was looked for, except any that an order of spins or orbitals brings, so the crystal may be unstable against one.", "The hull is built from a list of measured and predicted phases of these elements, in the same method. Most of those were relaxed by a learned potential and then loosely by DFT, which in a few left the potential's cell as it was.", "In our tests the cohesive energies of 22 transition metals missed by 0.4 eV per atom on average, and a compound carries its elements' errors in proportion.", "The states at the Fermi level are averaged over about 0.1 eV.", "A label such as Ni1 counts that element's sites, in the structure's order.", "The formation energy is relative to ferromagnetic fcc Ni, fcc Cu and fcc Al.", "Our list of phases has no other structure of this formula, so none was compared."], "values": {"formation_energy_eV_per_atom": -0.543, "energy_above_hull_meV_per_atom": 18, "cohesive_energy_eV_per_atom": 4.7, "band_gap_eV": 0.0, "states_at_fermi_level_per_eV_per_atom": 0.4, "unenhanced_sommerfeld_coefficient_mJ_per_K2_per_mol_of_atoms": 0.95, "density_g_per_cm3": 6.69, "volume_Å3_per_atom": 11.55, "magnetic_order": "none", "dimensions_of_bonding": 3, "is_polar": false, "nearest_neighbours_Å": {"Ni–Al": 2.43, "Ni–Cu": 2.45}, "neighbours": {"Ni1": "8 Al at 2.48 Å and 6 Ni at 2.87 Å", "Ni2": "8 Al at 2.48 Å and 6 Ni (1 at 2.79 and 5 at 2.87 Å)", "Ni3": "4 Al at 2.43 Å, 4 Cu at 2.45 Å and 6 Ni (1 at 2.76, 1 at 2.79 and 4 at 2.87 Å)", "Cu": "8 Ni at 2.45 Å, 2 Al at 2.73 Å and 4 Cu at 2.87 Å", "Al1": "8 Ni at 2.48 Å and 6 Al at 2.87 Å", "Al2": "8 Ni (4 at 2.43 and 4 at 2.48 Å), 1 Cu at 2.73 Å and 5 Al at 2.87 Å"}, "lowest_mixture_of_other_formulas": [{"formula": "NiAl", "space_group": "Pm-3m", "share_of_atoms": 0.5, "formation_energy_eV_per_atom": -0.676, "structure_is_from": "the Materials Project"}, {"formula": "Ni5Al3", "space_group": "Cmmm", "share_of_atoms": 0.4, "formation_energy_eV_per_atom": -0.559, "structure_is_from": "the Materials Project"}, {"formula": "Cu", "share_of_atoms": 0.1}], "energy_above_that_mixture_meV_per_atom": 18}, "structure": {"cell": {"a": 2.865, "c": 14.065}, "sites": [["Ni", "1a", 0, 0, 0], ["Ni", "2g", 0, 0, 0.204], ["Ni", "2g", 0, 0, 0.402], ["Cu", "1d", 0.5, 0.5, 0.5], ["Al", "2h", 0.5, 0.5, 0.1019], ["Al", "2h", 0.5, 0.5, 0.3062]], "relaxed_in": "r²SCAN", "before_relaxation": {"source": "a calculated one from the Alexandria database", "space_group": "P4/mmm", "cell": {"a": 2.922, "c": 13.964}, "sites": [["Ni", "1a", 0, 0, 0], ["Ni", "2g", 0, 0, 0.2029], ["Ni", "2g", 0, 0, 0.4007], ["Cu", "1d", 0.5, 0.5, 0.5], ["Al", "2h", 0.5, 0.5, 0.1012], ["Al", "2h", 0.5, 0.5, 0.3054]]}}, "notes_on_the_results": {"notes": ["The relaxed crystal is itself among the listed phases, one from Alexandria.", "No lower state came from starting with parallel or opposed spins."]}, "run_times": {"relaxation_and_ground_state": ["The learned potential PET-OMat, first guess at the structure, which DFT may not use (10 atoms): 8 s on 4 vCPUs (AMD EPYC).", "r²SCAN single point, 12 runs: from 8 s (10 atoms, 72 k-points, spin-polarised) to 24 s (20 atoms, 144 k-points, spin-polarised, light settings) on 4 vCPUs (AMD EPYC), summing to 3.0 min.", "r²SCAN relaxation (10 atoms, 324 k-points, 6 steps): 16 s on 4 vCPUs (AMD EPYC).", "r²SCAN single point with band energies (10 atoms, 392 k-points, bands at 198 k-points): 8 s on 16 vCPUs (AMD EPYC).", "Together these used 16 vCPU-minutes."]}}